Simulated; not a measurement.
{"formula": "UCm2N4", "space_group": "Pbam", "property": "Bader charges", "method": {"name": "r²SCAN, with Bader's analysis of the density", "program": "our DFT code", "known_error": "In our tests on over 100 crystals, our DFT code's and VASP's mean charges of an element differed by 0.01 e in the median, and by about 0.3 e at most, in perchlorates, where our DFT code's match a calculation with all the electrons."}, "notes": ["A Bader charge is not an oxidation state: in a salt it's usually smaller, and in an alloy it also counts how the atoms share the space.", "Our own script averages the atoms' charges, and gives any maximum of the density on a bond between two like atoms of a non-metal or metalloid to those atoms.", "The values leave out spin–orbit coupling.", "The remaining notes are on the crystal's structure and ground state.", "Nearly all the compounds of Cm from which the hull is built are copies of like elements' compounds, so a missing competing phase is likelier than usual.", "In our tests against measurement, r²SCAN bound U₂N₃ too strongly, by 0.12 to 0.15 eV per atom, though it had UN's formation energy right.", "The gap in r²SCAN is typically 20 to 30% too narrow, by our tests.", "With spin–orbit coupling a gap in r²SCAN is usually too narrow, so it needn't be nearer the real one than the gap without.", "r²SCAN can choose the wrong magnetic order, or give one to a crystal that really has none."], "caution": "The crystal's structure or ground state is in some doubt; see the notes after the results.", "values": {"mean_charges_e": {"U": 2.51, "Cm": 1.84, "N": -1.55}, "mean_basin_volumes_Å3": {"U": 15.1, "Cm": 17.6, "N": 13.6}}, "structure": {"cell": {"a": 5.889, "b": 9.944, "c": 3.57}, "sites": [["U", "2a", 0, 0, 0], ["Cm", "4h", 0.0608, 0.3231, 0.5], ["N", "4g", 0.1409, 0.8094, 0], ["N", "4h", 0.2288, 0.0427, 0.5]], "relaxed_in": "r²SCAN", "starting_structure": "a guess, made by putting other elements into another crystal's structure, with its cell estimated from like compounds, by learned potentials and a fit to DFT's volumes"}, "ground_state": {"method": "r²SCAN", "program": "our DFT code", "energy_above_hull_meV_per_atom": 0, "magnetic_order": "antiferromagnetic"}, "notes_on_the_results": {"notes": ["The remaining notes are on the crystal's structure and ground state.", "The ground state's band edges weren't searched for again with spin–orbit coupling, so its gap with that may be too wide."]}, "run_times": {"this_property": ["Our DFT code, r²SCAN single point with Bader charges (28 atoms, 90 k-points, spin-polarised): 84 s on 16 vCPUs (Intel Xeon)."]}}